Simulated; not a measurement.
{"formula": "C6H12CaO14P2", "space_group": "P-1", "property": "point defect", "of": {"defect": "O vacancy", "site_is_one_of": [["O", "2i", 0.0987, 0.5001, 0.2642], ["O", "2i", 0.1769, 0.2907, 0.0784], ["O", "2i", 0.2978, 0.7259, 0.0924], ["O", "2i", 0.2903, 0.3841, 0.5988], ["O", "2i", 0.3079, 0.0821, 0.837], ["O", "2i", 0.3481, 0.776, 0.5378], ["O", "2i", 0.4587, 0.6294, 0.8049]]}, "method": {"name": "r²SCAN+rVV10 supercell at one k-point, searched from several starting structures in PBEsol, corrected for its size, and set against HSE06's band edges", "program": "VASP 6.6.1, with our DFT code for the band edges and the permittivity, and pydefect 0.10.1 for the correction", "known_error": "Seven anion vacancies' levels were 0.6 eV from measured ones on average; formation energies were 0.5 eV off for Schottky and Frenkel pairs, nearly all in halides, and a like calculation of neutral oxygen vacancies was 0.8 eV off."}, "notes": ["The remaining notes are on the crystal's structure and ground state.", "The gap in r²SCAN+rVV10 is typically 20 to 30% too narrow, by our tests."], "caution": "Some of these results are doubtful; see the notes after them.", "values": {"stable_charges": null, "transition_levels": null, "formation_energy_with_fermi_level_at_valence_band_top_eV": null, "formation_energy_with_fermi_level_in_mid_gap_eV": null}, "structure": {"cell": {"a": 5.369, "b": 5.566, "c": 11.431, "alpha": 82.79, "beta": 86.62, "gamma": 85.11}, "sites": [["Ca", "1a", 0, 0, 0], ["H", "2i", 0.0229, 0.0551, 0.6044], ["H", "2i", 0.2432, 0.0128, 0.2893], ["H", "2i", 0.2581, 0.185, 0.7655], ["H", "2i", 0.4061, 0.802, 0.8154], ["H", "2i", 0.4495, 0.1596, 0.866], ["H", "2i", 0.4918, 0.7077, 0.4874], ["C", "2i", 0.0042, 0.6893, 0.6681], ["C", "2i", 0.0787, 0.077, 0.339], ["C", "2i", 0.2285, 0.6035, 0.5985], ["P", "2i", 0.2791, 0.4672, 0.1462], ["O", "2i", 0.0987, 0.5001, 0.2642], ["O", "2i", 0.1769, 0.2907, 0.0784], ["O", "2i", 0.2978, 0.7259, 0.0924], ["O", "2i", 0.2903, 0.3841, 0.5988], ["O", "2i", 0.3079, 0.0821, 0.837], ["O", "2i", 0.3481, 0.776, 0.5378], ["O", "2i", 0.4587, 0.6294, 0.8049]], "relaxed_in": "r²SCAN+rVV10", "starting_structure": "a measured one from the Crystallography Open Database"}, "ground_state": {"method": "r²SCAN+rVV10", "program": "our DFT code", "energy_above_hull_meV_per_atom": 133, "magnetic_order": "none"}, "notes_on_the_results": {"notes": ["Charges from +4 to 0 were calculated, in a supercell of 140 atoms whose images lie 11.1 Å apart. There, at one mean-value k-point, away from Γ, VASP relaxed seven defect structures with PBEsol, and then, with r²SCAN+rVV10, the best at each charge that the defect held. A relaxation stops, often at its first step in the second functional, once it is predicted to gain under 4 meV more in the first or 8 meV in the second, and that gain is counted. One that runs out of steps may have up to 50 meV left. The size correction (after Kumagai and Oba) uses a static permittivity of 3.6 to 6.2 by axis. Of the seven sites that O has, only three were calculated.", "The band edges are HSE06's, by our DFT code, 4.7 eV apart. Aligned by the mean electrostatic potential, HSE06's valence-band top lies 0.55 eV below r²SCAN+rVV10's, and its conduction-band bottom 0.47 eV above r²SCAN+rVV10's, whose gap is 3.71 eV with the supercell's settings. Unless it is said below, a deep level stays put while those edges move, so its depth changes by that edge's shift.", "The defect's levels aren't settled, since at a charge of +4, +2 and +1 a run didn't finish or didn't settle.", "The study goes on without counting those runs of the defect, so none of the numbers below is settled. That leaves no calculated state at a charge of +4, +2 and +1, though one there may be stable. It may lie far lower, so any formation energy below may be far too high, and any charge beyond those that were calculated is a guess. The states that are counted give no level in the gap.", "At a charge of 0, its nearest P (at first 1.48 Å away) moves about 0.25 Å inwards.", "Formation energy, not settled: 2.36 eV with the Fermi level in mid-gap (2.36 eV at the valence-band top and 2.36 eV at the conduction-band bottom), with a chemical potential, counted from the element at 0 K, of −2.08 eV for O, in equilibrium with elemental C, solid CO₂ from the Materials Project and solid H₂O from the Materials Project. By these energies the crystal can't form from H₂ and O₂ at 1000 K and 1 bar (−0.71 eV for H and −1.10 eV for O), so, of the growths that its competing phases allow, the one that needs the least of those gases is taken, whether or not it is the best. These energies put the crystal 133 meV per atom above its competing phases of other formulas, so it is taken as level with them, which narrows the chemical potentials' range or fixes them.", "At a charge of +4, +2 and +1 at least one starting structure didn't settle, or rearranged the whole cell, and is left out. It didn't settle on every site, so a lower one may have been missed. No run was made at a negative charge, since the search stops where PBEsol shows no level of the defect's own for more electrons, so such a state isn't ruled out.", "The remaining notes are on the crystal's structure and ground state.", "Its volume ends 7% smaller than in the measured structure from which it began. The calculation leaves out thermal and zero-point expansion."]}, "run_times": {"this_property": ["Our DFT code, r²SCAN single point, 2 runs (35 atoms): 6 s (32 k-points) and 16 s (128 k-points) on 16 vCPUs (AMD EPYC).", "Our DFT code, r²SCAN single point with band energies, 2 runs (35 atoms, 32 k-points): 11 s (bands at 44 k-points) and 21 s (bands at 134 k-points) on 16 vCPUs (AMD EPYC).", "Our DFT code, HSE06 single point with band energies (35 atoms, 16 k-points, bands at 3 k-points): 80 s on 16 vCPUs (AMD EPYC).", "Our DFT code, r²SCAN single point with band energies (35 atoms, 64 k-points, bands at 4 k-points): 9 s on 16 vCPUs (AMD EPYC).", "Our DFT code, r²SCAN DFPT Γ-point phonons, permittivity and Born charges with their ground state (35 atoms, 32 k-points, further k-points of its own for the field's response): 63 s on 16 vCPUs (AMD EPYC).", "Its runs, timed or not, include those on the perfect crystal, and any on an element, but not those behind its hull of competing phases."]}}